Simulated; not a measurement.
{"formula": "Mn3FeGe2", "space_group": "Ibam", "property": "altermagnetism and spin splitting", "method": {"name": "r²SCAN", "program": "dft", "known_error": "Its classing of a given order agreed with a second analysis for all 137 antiferromagnets in our tests, so it is as sure as the calculated order and structure."}, "notes": ["The remaining notes are on the crystal's structure and ground state.", "r²SCAN puts the magnetic metals Cr, Fe and Co too low in energy beside many of their compounds, so one that has been made can seem unstable, most of all where that element is among its competing phases.", "r²SCAN can give a metal moments that are too large, or that the real one lacks, and can choose the wrong order.", "r²SCAN's large moments on Mn made several metals' volumes over 5% too large in our tests."], "caution": "The crystal's structure or ground state is in some doubt; see the notes after the results.", "values": {"is_altermagnet": false, "largest_spin_moment_within_a_sphere_μB": 3.72, "best_other_order_less_best_altermagnet_meV_per_magnetic_atom": -158}, "structure": {"cell": {"a": 5.229, "b": 12.783, "c": 5.231}, "sites": [["Mn", "4a", 0, 0, 0.25], ["Mn", "8j", 0.2475, 0.3296, 0], ["Fe", "4b", 0.5, 0, 0.25], ["Ge", "8j", 0.2483, 0.1327, 0]], "relaxed_in": "r²SCAN", "starting_structure": "a calculated one from the Alexandria database"}, "ground_state": {"method": "r²SCAN", "program": "dft", "energy_above_hull_meV_per_atom": 8, "magnetic_order": "antiferromagnetic"}, "notes_on_the_results": {"notes": ["In the calculated order, spins are parallel out to 2.86 Å, and opposed in all of the Mn2–Mn2 pairs at 3.31 Å and in none at 3.68 Å. An element's sites are numbered as they come in the structure. The real crystal's pattern can be another.", "It isn't an altermagnet, since a translation takes one spin's atoms to the other's, which makes the two spins' bands the same at every k-point. Of the orders that were searched, the best altermagnet lies 158 meV per Mn or Fe atom higher. That compares the best order of each sort on the structure and k-points of the search's rougher runs, and so leaves out what each gains by relaxing.", "The remaining notes are on the crystal's structure and ground state.", "Against the structure on which the magnetic orders were first compared, the lowest one's relaxation strains the crystal by up to 3.3% and shifts atoms by up to 0.06 Å."]}}